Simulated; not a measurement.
{"formula": "Fr2PtF6", "space_group": "P-3m1", "property": "spin–orbit splittings at the band edges", "method": {"name": "r²SCAN with spin–orbit coupling", "program": "dft", "known_error": "In our tests on 11 semiconductors with no atom heavier than tellurium, r²SCAN's split-off energies were typically 5% under the measured ones (in Carrier and Wei, arXiv:cond-mat/0403409), while its gaps are usually too narrow, and its spin splittings have had only one test against measurement (Sakano et al., arXiv:1205.3005)."}, "notes": ["The bands, and so the gap, were made self-consistent with spin–orbit coupling, with no atom moved.", "The crystal has an inversion, which with time reversal keeps every level twofold, so no band's spins are split.", "The remaining notes are on the crystal's structure and ground state.", "Nearly all the compounds of Fr from which the hull is built are copies of like elements' compounds, so a missing competing phase is likelier than usual.", "In our tests on compounds of Rh, Ir, Pd, Pt or Au with oxygen or a halogen, the gap in r²SCAN was typically 30 to 50% narrower than HSE06's, which may itself be too wide.", "With spin–orbit coupling a gap in r²SCAN is usually too narrow, so it needn't be nearer the real one than the gap without."], "values": {"r²SCAN_gap_without_the_coupling_eV": 3.28, "r²SCAN_gap_with_the_coupling_eV": 3.02, "valence_top_at": "H", "conduction_bottom_at": "M", "valence_split_off_energy_eV": 0.7, "valence_spin_splitting_meV": 0, "valence_spin_splitting_coefficient_α_eV_Å": 0, "conduction_spin_splitting_meV": 0, "conduction_spin_splitting_coefficient_α_eV_Å": 0}, "structure": {"cell": {"a": 6.362, "c": 5.102}, "sites": [["Fr", "2d", "1/3", "2/3", 0.2952], ["Pt", "1a", 0, 0, 0], ["F", "6i", 0.1479, 0.8521, 0.7895]], "relaxed_in": "r²SCAN", "starting_structure": "a guess, made by putting other elements into another crystal's structure, with its cell estimated from like compounds, by learned potentials and a fit to DFT's volumes"}, "ground_state": {"method": "r²SCAN", "program": "dft", "energy_above_hull_meV_per_atom": 0, "magnetic_order": "none"}, "notes_on_the_results": {"notes": ["Without the coupling, the valence edge at H has three levels within 135 meV. With it, the second pair of levels there lies 664 meV lower than the first, and the third 752 meV lower. That fits one threefold level which the crystal field has split, with a split-off energy of 699 meV, though the levels' orbitals weren't examined. The coupling has the reverse of its sign in p orbitals, so papers often give this energy a minus sign.", "Without the coupling, the conduction edge isn't a threefold level that lies clear of the other bands, so it gets no split-off energy."]}, "run_times": {"this_property": ["r²SCAN+SOC single point with band energies (9 atoms, 60 k-points, with a search for the band edges over many further k-points): 2.0 min on 16 vCPUs (Intel Xeon)."]}}